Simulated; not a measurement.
{"conductor": "TaSi2 (C40)", "space_group": "P6_222 (180)", "shape": "a free-standing wire along [10-10]", "atoms_in_the_bare_cut's_repeat": "Ta5Si10", "nominal_diameter_nm_at_r²SCAN's_lattice": 0.58, "series": ["The wires of TaSi2 (C40) along [10-10]"], "about": "The ballistic conductance counts the channels that are open along the current, with the atoms at rest. It's the most that this perfect periodic structure could pass, with ideal contacts, and isn't a resistivity: a real line conducts far less once it's longer than a mean free path, and roughness can scatter its surface's states most.", "method": "Plane-wave PAW DFT in VASP, in r²SCAN, PBEsol, RPBE and PBEsol+SOC, at 450 eV, with the datasets Si and Ta_pv, about 11 Å of vacuum and no dipole correction. The structure is r²SCAN's, and in PBEsol and RPBE it's scaled evenly to that method's own bulk volume, without being relaxed again. PBEsol+SOC adds spin–orbit coupling to PBEsol's converged potential, without further self-consistency. The self-consistent run, which gives the work function, has a Gaussian smearing of 0.06 eV, and k-points that span 60 Å or more. In its fixed potential we took the bands and their slopes at 23 k-points in r²SCAN, on a mesh that is 4 times as fine near the Fermi level. Our own script then continued each level linearly across its cell of that mesh, found the chemical potential at 300 K, and averaged the number of open channels over the electrons' energies. The bulk's values are calculated likewise, along the same direction. The nominal diameter and cross-section are those of a cylinder that holds the conductor's atoms at the bulk's mean volume for an atom. The excess energy is at 0 K, over as much of the bulk crystal as its atoms make. 1 fΩ m² is 10⁻¹⁵ Ω m², and one quantum is 77.5 µS.", "structure_found_by": "Of the round cuts of about this diameter through the crystal, we took the one that breaks the fewest bonds for its girth and keeps near the formula, by a count of bonds and not by DFT. It keeps r²SCAN's bulk lattice along its axis, in the shortest repeat. PBEsol relaxed all its atoms, both as cut and from a shaken start with no symmetry. The shaken one ended 0.629 eV lower, and r²SCAN then relaxed that. Longer repeats and other packings weren't searched, so it needn't be the lowest form, and a real wire might reconstruct or break up. r²SCAN's relaxation has 0.1 eV of smearing, and k-points that span 80 Å or more. With those it also tried a start with parallel moments and one with mixed signs. No moment of 0.1 μB stayed that lowers the cell by 3 meV, so the final runs start with no spin. r²SCAN was also searched again with its final run's settings, from parallel and mixed moments, and the lowest settled state is taken if it's over 3 meV lower, in that method alone and with no further relaxation. A gain of under 30 meV must also pass 3 meV on denser k-points. We also relaxed it once more from the start that gave r²SCAN's second state, but that didn't end clearly lower, so it isn't used.", "tests": "Our sums gave free electrons' exact conductance within 1% in one, two and three dimensions, but they can miscount at a node or a small gap, usually upwards, unless the mesh there is very fine. Several metals' bulk conductances are within about 1% of those that a second code, our DFT code, gave by another method, and CoSi's and CuAl2's within 3%. A finer mesh moved most tested bulks' by at most about 1%. In six wires, of Cu, Ru, Mo, NiAl, CoSi and NbAs, a cutoff of 600 eV, 5 Å more vacuum or denser k-points in the self-consistent run moved r²SCAN's conductance by at most 1.3%, its excess energy by 0.2% and its work function by 0.09 eV (2%). Two other settings matter more. ", "lab_check": "The conductance hasn't been checked against measurements. The work functions missed our check, on 24 clean faces of ten elements, in films of 1.5 nm or more, against Derry, Kern and Worth's recommended values (as arXiv:1902.07811 quotes them). On average r²SCAN's were 0.28 eV (5.9%) off, PBEsol's 0.20 eV (4.2%) and RPBE's 0.41 eV (8.7%), mostly too low, where our mark was 5%. Their changes between faces were 38 to 43% off, against a mark of 35%, though about 89% had the right sign.", "doubts": ["Some of these results are doubtful; see the notes after them."], "results": {"r²SCAN": {"ballistic_conductance_along": {"[10-10]": {"in_quanta_of_2e2_over_h": 1.78, "per_area_of_the_cross_section_per_fOhm_m2": 0.527, "the_bulk's_per_fOhm_m2": 0.355, "over_the_bulk's": 1.48, "quanta_with_the_chemical_potential_shifted_by_eV": {"-0.2": 0.998, "-0.1": 1.07, "+0.1": 1.99, "+0.2": 2.0}, "conductivity_over_the_bulk's_if_all_states_had_one_lifetime": 1.8}}, "density_of_states_at_the_chemical_potential_per_eV_and_atom_of_the_conductor": 0.335, "the_bulk's_density_of_states": 0.301, "work_function_eV": 4.35, "excess_energy_eV_per_atom": 1.307, "excess_energy_per_nominal_surface_J_m2": 2.09, "another_state_of_the_spins": {"from": "larger starting moments", "moments_muB": {"least": 0.0, "most": 0.04, "sum": 0.18}, "check": "With k-points that span 150 Å, starting from larger moments lowered the cell by 0.33 meV at best, perhaps in another state. That is under 3 meV, so the relaxation's own state is kept.", "conductance_per_area_per_fOhm_m2": {"[10-10]": 0.483}}}, "PBEsol": {"lengths_scaled_by": 0.9975, "ballistic_conductance_along": {"[10-10]": {"in_quanta_of_2e2_over_h": 1.76, "per_area_of_the_cross_section_per_fOhm_m2": 0.524, "the_bulk's_per_fOhm_m2": 0.359, "over_the_bulk's": 1.46, "quanta_with_the_chemical_potential_shifted_by_eV": {"-0.2": 0.993, "-0.1": 1.06, "+0.1": 1.99, "+0.2": 2.0}, "conductivity_over_the_bulk's_if_all_states_had_one_lifetime": 1.75}}, "density_of_states_at_the_chemical_potential_per_eV_and_atom_of_the_conductor": 0.359, "the_bulk's_density_of_states": 0.326, "work_function_eV": 4.36, "excess_energy_eV_per_atom": 1.437, "excess_energy_per_nominal_surface_J_m2": 2.31}, "RPBE": {"lengths_scaled_by": 1.0097, "ballistic_conductance_along": {"[10-10]": {"in_quanta_of_2e2_over_h": 1.71, "per_area_of_the_cross_section_per_fOhm_m2": 0.497, "the_bulk's_per_fOhm_m2": 0.353, "over_the_bulk's": 1.41, "quanta_with_the_chemical_potential_shifted_by_eV": {"-0.2": 0.994, "-0.1": 1.05, "+0.1": 1.99, "+0.2": 1.98}, "conductivity_over_the_bulk's_if_all_states_had_one_lifetime": 1.67}}, "density_of_states_at_the_chemical_potential_per_eV_and_atom_of_the_conductor": 0.361, "the_bulk's_density_of_states": 0.338, "work_function_eV": 4.23, "excess_energy_eV_per_atom": 1.155, "excess_energy_per_nominal_surface_J_m2": 1.81}, "PBEsol+SOC": {"lengths_scaled_by": 0.9975, "ballistic_conductance_along": {"[10-10]": {"in_quanta_of_2e2_over_h": 1.75, "per_area_of_the_cross_section_per_fOhm_m2": 0.521, "the_bulk's_per_fOhm_m2": 0.359, "over_the_bulk's": 1.45, "quanta_with_the_chemical_potential_shifted_by_eV": {"-0.2": 0.989, "-0.1": 1.06, "+0.1": 1.99, "+0.2": 1.98}, "conductivity_over_the_bulk's_if_all_states_had_one_lifetime": 1.73}}, "density_of_states_at_the_chemical_potential_per_eV_and_atom_of_the_conductor": 0.367, "the_bulk's_density_of_states": 0.339}}, "agreement_on_the_conductance_per_area": {"[10-10]": {"range_across_methods_as_percent_of_their_mean": 6, "it_is": "above the bulk's in every method"}}, "inside_the_wire": {"about": "In r²SCAN. The shares of the conductance along [10-10] weigh each state by its projections on the atoms' spheres, which favour d orbitals.", "a_bond_joins_atoms_of_the_ideal_cut_within_A": 3.13, "percent_of_the_bulk's_bonds_lost": 40, "mean_change_in_a_bond's_length_percent": 6.1, "widest_distance_across_between_nuclei_A": 5.2, "percent_of_atoms_that_lost_a_bond": 100, "percent_of_the_conductance_on_those": 100}, "structure_in_r²SCAN": {"repeat_A": [[8.2839, 0.0, 0.0]], "currents'_directions": {"[10-10]": [1.0, 0.0, 0.0]}, "atoms_A": [["Si", -0.174, 5.691, 5.213], ["Si", 8.111, 3.129, 6.485], ["Ta", 2.394, 3.115, 7.128], ["Ta", 6.161, 4.961, 6.814], ["Si", 3.531, 5.733, 6.725], ["Si", 5.019, 2.405, 6.659], ["Si", 6.851, 3.8, 4.512], ["Si", 1.898, 4.522, 5.026], ["Ta", 4.337, 4.016, 4.971], ["Si", 0.646, 3.395, 8.923], ["Si", 7.526, 5.326, 9.168], ["Ta", 1.035, 5.485, 7.413], ["Ta", 6.442, 3.033, 8.682], ["Si", 4.052, 1.935, 8.804], ["Si", 4.256, 4.283, 8.477]]}, "notes_on_the_results": {"doubts": ["An atom moved by 1.7 Å from the ideal cut, so this has partly rebuilt itself, and may no longer have the named faces or the crystal's packing.", "In r²SCAN two starts ended in different states of the spins. "]}, "run_times": ["r²SCAN relaxation of a bulk crystal, in VASP, 2 runs (9 atoms): 101 to 241 s each on 16 vCPUs (AMD EPYC).", "r²SCAN bands of a bulk crystal, in VASP (9 atoms): 383 s on 32 vCPUs (Intel Xeon).", "PBEsol relaxation of a bulk crystal, in VASP, 2 runs (9 atoms): 39 to 92 s each on 16 vCPUs (AMD EPYC).", "PBEsol bands of a bulk crystal, in VASP (9 atoms): 187 s on 32 vCPUs (AMD EPYC).", "RPBE relaxation of a bulk crystal, in VASP, 2 runs (9 atoms): 45 to 143 s each on 16 vCPUs (AMD EPYC, Intel Xeon).", "RPBE bands of a bulk crystal, in VASP (9 atoms): 181 s on 32 vCPUs (AMD EPYC).", "PBEsol bands with spin–orbit coupling of a bulk crystal, in VASP (9 atoms): 596 s on 32 vCPUs (AMD EPYC).", "PBEsol relaxation of a wire, in VASP, which ended unfinished, 4 runs (15 atoms): 367 to 501 s each on 32 vCPUs (AMD EPYC, Intel Xeon).", "PBEsol relaxation of a wire, in VASP, 2 runs (15 atoms): 76 to 122 s each on 32 vCPUs (Intel Xeon).", "r²SCAN relaxation of a wire, in VASP (15 atoms): 348 s on 32 vCPUs (Intel Xeon).", "r²SCAN single point of a wire, in VASP, 7 runs (15 atoms): 148 to 787 s each on 32 vCPUs (AMD EPYC, Intel Xeon).", "r²SCAN bands of a wire, in VASP, 2 runs (15 atoms): 435 to 1,654 s each on 32 vCPUs (AMD EPYC, Intel Xeon).", "r²SCAN single point of a bulk crystal, in VASP (9 atoms): 406 s on 16 vCPUs (AMD EPYC).", "PBEsol bands of a wire, in VASP (15 atoms): 247 s on 32 vCPUs (AMD EPYC).", "PBEsol single point of a bulk crystal, in VASP (9 atoms): 120 s on 16 vCPUs (Intel Xeon).", "RPBE bands of a wire, in VASP (15 atoms): 246 s on 32 vCPUs (AMD EPYC).", "RPBE single point of a bulk crystal, in VASP (9 atoms): 163 s on 16 vCPUs (AMD EPYC).", "PBEsol bands with spin–orbit coupling of a wire, in VASP (15 atoms): 964 s on 32 vCPUs (AMD EPYC).", "r²SCAN relaxation and then bands of a wire, in VASP (15 atoms): 2,668 s on 32 vCPUs (AMD EPYC)."]}